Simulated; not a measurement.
{"formula": "Rb6V3Br14", "space_group": "P3", "property": "magnetic ordering temperature, exchange couplings and magnons", "method": {"name": "r²SCAN+U+rVV10 (U = 1 eV on V) fit to collinear orders' energies, with a classical Monte Carlo", "program": "The DFT code and UppASD 6.0.2", "known_error": "On oxides and fluorides with a U it was mostly too low, and came within a quarter of the measured ordering temperature for 7 of 9 in our first test but only 1 of 11 in a second, where it gave 0.1 to 2 times the measured one, and it was far too high for a ferromagnetic iodide."}, "notes": ["These values belong to the calculated collinear order, which may well not be the real one, and another order would have others.", "The couplings are from the energies of collinear orders, with the relaxed crystal held. 15 runs were made, in cells of up to 46 atoms. The k-meshes have 18 to 36 points.", "The Curie–Weiss temperature is much rougher than an ordering temperature, and can have the wrong sign where couplings compete.", "A coupling's neighbours are the number of such pairs that an atom of its first site has, on average.", "With a U the couplings and magnons may still be too strong. Classical spins order too low, which can hide that in the temperature.", "An element's sites are numbered as they come in the structure.", "The remaining notes are on the crystal's structure and ground state.", "In our tests on five chlorides and bromides, the gap in r²SCAN with a U was up to 1.5 eV too narrow.", "r²SCAN+U+rVV10 can choose the wrong magnetic order, or give one to a crystal that really has none."], "caution": "The crystal's structure or ground state is in some doubt; see the notes after the results.", "structure": {"cell": {"a": 12.054, "c": 6.424}, "sites": [["Rb", "3d", 0.0183, 0.4618, 0], ["Rb", "3d", 0.3154, 0.2084, 0.4618], ["V", "1a", 0, 0, 0.0314], ["V", "1b", "1/3", "2/3", 0.5583], ["V", "1c", "2/3", "1/3", 0.7256], ["Br", "1a", 0, 0, 0.6607], ["Br", "1b", "1/3", "2/3", 0.1858], ["Br", "3d", 0.0807, 0.2136, 0.1557], ["Br", "3d", 0.2014, 0.7497, 0.6761], ["Br", "3d", 0.4474, 0.2541, 0.951], ["Br", "3d", 0.5253, 0.1147, 0.5002]], "relaxed_in": "r²SCAN+U+rVV10 (U = 1 eV on V)", "starting_structure": "a calculated one from the Alexandria database"}, "values": {"curie_temperature_K": 2.4, "mean_field_temperature_K": 3.1, "curie_weiss_temperature_K": 2.5, "model_keeps_the_order": true, "magnon_bandwidth_meV": 1.6, "spin_wave_stiffness_meV_Å2": 5.7, "exchange_stiffness_pJ_per_m": 0.02, "mean_spins_with_what_they_induce_μB": {"V1": 2.0, "V2": 2.0, "V3": 3.0}, "chief_couplings": [{"pair": "V1–V1", "distance_Å": 6.42, "neighbours": 2, "J_meV": -0.02}, {"pair": "V2–V2", "distance_Å": 6.42, "neighbours": 2, "J_meV": -0.01}, {"pair": "V3–V3", "distance_Å": 6.42, "neighbours": 2, "J_meV": -0.03}, {"pair": "V2–V3", "distance_Å": 7.04, "neighbours": 3, "J_meV": 0.05}, {"pair": "V2–V3", "distance_Å": 8.78, "neighbours": 3, "J_meV": 0.01}, {"pair": "V1–V3", "distance_Å": 7.23, "neighbours": 3, "J_meV": 0.03}, {"pair": "V1–V3", "distance_Å": 8.27, "neighbours": 3, "J_meV": 0.08}, {"pair": "V1–V2", "distance_Å": 7.59, "neighbours": 3, "J_meV": 0.12}, {"pair": "V1–V2", "distance_Å": 7.74, "neighbours": 3, "J_meV": 0.1}]}, "ground_state": {"method": "r²SCAN+U+rVV10", "program": "dft", "energy_above_hull_meV_per_atom": 71, "magnetic_order": "ferromagnetic", "kind_of_order_is_decided_in_this_method": false}, "notes_on_the_results": {"notes": ["They are fitted to E = −Σ J e·e over pairs of unit vectors, so a positive J favours parallel spins. There are 9 couplings, out to 8.8 Å, which take in those of longer bonds. The fit misses the energies by 0.00 meV per spin, where those energies span 0.66 meV per spin.", "All of one atom's couplings add up to: V1 +0.96, V2 +0.82, V3 +0.49 meV.", "In the model this order is stable against every small turn, so no spiral, canting or other order lies lower.", "The magnons are from linear spin-wave theory without anisotropy. Their stiffness is the geometric mean of three principal values that run from 2.7 to 8.2 meV Å².", "With the same couplings, quantum spins that all had one S would have mean-field and Curie–Weiss temperatures (S + 1)/S times as large as these classical ones. But the model's moments differ in size, and if the real spins do too, no such factor holds.", "The remaining notes are on the crystal's structure and ground state.", "The magnetic order is undecided, since the lowest states are too close to rank with confidence.", "The gap depends on the order: in r²SCAN+U+rVV10 and on the same k-points, another state, with opposed spins and no net moment, has a gap that is 0.17 eV wider."]}, "run_times": {"this_property": ["r²SCAN+U+rVV10 single point, 15 runs (spin-polarised): from 28 s (23 atoms, 36 k-points) to 2.4 min (46 atoms, 18 k-points) on 16 vCPUs, summing to 15 min.", "UppASD, classical Heisenberg Monte Carlo temperature scan with the model's ground state and spin waves (3 spins and 21 couplings per cell, supercells of some thousands of spins): 15 s on 16 vCPUs (Intel Xeon).", "Together these used 4.0 vCPU-hours."]}}